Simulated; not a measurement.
{"formula": "BaPd2GeSe4", "space_group": "I-42m", "property": "electric field gradients and quadrupole couplings", "method": {"name": "r²SCAN+rVV10", "program": "dft", "known_error": "In our tests on 74 crystals, 83 quadrupole couplings of various elements lay typically 10% from the measured ones, and within 25% four times in five, though small ones can be far off."}, "notes": ["The gradients are for atoms at rest. Vzz is the tensor's principal value of largest size. A coupling is the size of eQVzz/h, for the isotope's tabulated quadrupole moment Q (Stone, IAEA, INDC(NDS)-0833, 2021)."], "caution": "Some of these results are doubtful; see the notes after them.", "structure": {"cell": {"a": 6.881, "c": 8.168}, "sites": [["Ba", "2a", 0, 0, 0], ["Pd", "4d", 0, 0.5, 0.25], ["Ge", "2b", 0, 0, 0.5], ["Se", "8i", 0.1981, 0.1981, 0.3234]], "relaxed_in": "r²SCAN+rVV10", "starting_structure": "a calculated one from the Alexandria database"}, "values": {"sites": {"Ba": {"Vzz_1e21_V_per_m2": -3.05, "asymmetry": 0.0, "Vzz_axis": "along c", "isotope": "137Ba", "quadrupole_coupling_size_MHz": 17.4, "highest_NQR_line_MHz": 8.69}, "Pd": {"Vzz_1e21_V_per_m2": null}, "Ge": {"Vzz_1e21_V_per_m2": 0.07, "asymmetry": 0.0, "isotope": "73Ge", "quadrupole_coupling_size_MHz": 0.323, "highest_NQR_line_MHz": 0.054}, "Se": {"Vzz_1e21_V_per_m2": -32.4, "asymmetry": 0.56}}}, "ground_state": {"method": "r²SCAN+rVV10", "program": "dft", "energy_above_hull_meV_per_atom": 118, "magnetic_order": "none"}, "notes_on_the_results": {"notes": ["In 10²¹ V/m², Vzz comes out as −2.57 (asymmetry 0.00) at Pd. That isn't given as a value, since it's what is left of large parts that cancel, on which our codes have disagreed.", "At Ge and Se, a coarser mesh of k-points may change the gradient by up to a quarter, or by 0.04 × 10²¹ V/m² where it is small."]}, "run_times": {"this_property": ["r²SCAN+rVV10 single point with electric field gradients, 2 runs (8 atoms): 10 s (10×10×10 k-mesh) and 28 s (2,000 k-points) on 16 vCPUs."]}}